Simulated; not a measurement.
{"formula": "Nb6MnAl2", "space_group": "P-62m", "property": "magnetic ground state among collinear orders", "method": {"name": "r²SCAN", "program": "dft", "known_error": "On metals of V to Ni other than oxides and halides in our tests, it told rightly whether a magnet has a net moment or is an antiferromagnet in 82 of 96, made strong magnets' net moments 14% too large on average, and gave moments to 13 of 22 that have no magnetic order. Its competing phases and elements may have used any of our builds. Put on one zero, their energies agreed within 0.13 meV per atom in nine of ten, but about one magnetic run in fifty ended in another state."}, "notes": ["The moments are spins alone, and a site's is that within a sphere whose radius is about 0.4 of its atom's shortest bond.", "A label such as Nb2 counts that element's sites, in the structure's order.", "Moments that are too large can reverse the polarisation's sign, as they do in iron.", "In our tests r²SCAN made most magnetic metals' net moments too large, a few by over half. A weak moment can be several times too large, and even a large one may not be real."], "caution": "Some of these results are doubtful; see the notes after them.", "values": {"magnetic_order": "ferromagnetic", "kind_of_order_is_decided_in_this_method": true, "net_moment_μB_per_formula_unit": 0.51, "magnetisation_T": 0.039, "site_moments_μB": {"Nb2": -0.19, "Mn": 1.34}, "spin_polarisation_at_fermi_level_percent": -8, "list_of_orders": [{"order": "parallel spins", "energy_meV_per_magnetic_atom": 0}, {"order": "spins opposed in 2/3 of the Mn–Mn pairs at 7.33 Å", "energy_meV_per_magnetic_atom": 11.0}, {"order": "no moments", "energy_meV_per_magnetic_atom": 21}]}, "structure": {"cell": {"a": 7.33, "c": 3.289}, "sites": [["Nb", "3f", 0.409, 0, 0], ["Nb", "3g", 0.7449, 0, 0.5], ["Mn", "1a", 0, 0, 0], ["Al", "2d", "1/3", "2/3", 0.5]], "relaxed_in": "r²SCAN", "starting_structure": "a calculated one from the Alexandria database"}, "ground_state": {"method": "r²SCAN", "program": "dft", "energy_above_hull_meV_per_atom": 120}, "notes_on_the_results": {"notes": ["By their coarse meshes of k-points, the list's energies can be several meV off.", "The polarisation is averaged over about 0.1 eV, and is negative since it favours the minority spin.", "This is the lowest state found from 11 collinear starts. The list's distances and energies, per Mn, are from rougher runs with fewer k-points, on the structure relaxed from parallel spins. With the two compared states relaxed and with the full k-points, the best other state lies 7.8 meV per Mn higher."]}}